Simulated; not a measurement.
{"formula": "K2SmTmTe4", "space_group": "P2/m", "property": "band gap", "method": {"name": "HSE06, without phonons or spin–orbit coupling, but for the values that name the coupling", "program": "our DFT code", "known_error": "In our tests on six semiconductors with 4f electrons in the core, HSE06's gap was narrower than the measured one, mostly an edge of absorption, by 0.35 eV on average and by up to 0.6."}, "notes": ["Real 4f levels can lie within the gap, and absorb light below it.", "Coordinates of k are in the reciprocal axes of the conventional cell.", "The remaining notes are on the crystal's structure and ground state.", "Sm and Tm are calculated as trivalent, with their 4f electrons held in the core, so those moments and levels are left out. Their PAW files are pslibrary's, regenerated with an added f projector that was set by agreement with VASP.", "Sm's empty 4f level may really lie below the conduction band, and narrow the gap. Tm's empty 4f level may really lie below the conduction band, and narrow the gap.", "The ground state's values with spin–orbit coupling are our DFT code's without it, plus the changes that VASP finds in r²SCAN, since our DFT code can't add it with our PAW files that hold 4f electrons in the core."], "caution": "The crystal's structure or ground state is in some doubt; see the notes after the results.", "values": {"band_gap_eV": 1.87, "gap_type": "indirect, but nearly direct", "valence_top_at": "Γ", "conduction_bottom_at": "zone-boundary point k = (0.5, 0.5, −0.5)", "least_direct_gap_eV": 1.88, "least_direct_gap_at": "Γ", "band_gap_with_spin_orbit_eV": 1.57, "least_direct_gap_with_spin_orbit_eV": 1.58}, "structure": {"cell": {"a": 7.742, "b": 4.467, "c": 8.503, "beta": 107.65}, "sites": [["K", "1a", 0, 0, 0], ["K", "1e", 0.5, 0.5, 0], ["Sm", "1f", 0, 0.5, 0.5], ["Tm", "1g", 0.5, 0, 0.5], ["Te", "2m", 0.2449, 0, 0.7139], ["Te", "2n", 0.27, 0.5, 0.2898]], "relaxed_in": "r²SCAN+rVV10", "starting_structure": "a calculated one from the Alexandria database"}, "ground_state": {"method": "r²SCAN+rVV10", "program": "our DFT code", "energy_above_hull_meV_per_atom": 3, "band_gap_eV": 1.52, "band_gap_with_spin_orbit_eV": 1.21, "magnetic_order_without_4f_moments": "none"}, "notes_on_the_results": {"notes": ["The gap with spin–orbit coupling is HSE06's, less the 0.30 eV that the coupling takes from the gap in VASP's r²SCAN on this structure. That is only an estimate, and may be too wide, since VASP's band edges weren't searched for. The least direct gap with it is estimated in the same way. The coupling can't be added in our DFT code, since our PAW files with 4f electrons in the core are only scalar-relativistic.", "The remaining notes are on the crystal's structure and ground state.", "The ground state's band edges weren't searched for again with spin–orbit coupling, so its gap with that may be too wide."]}, "run_times": {"this_property": ["Our DFT code, HSE06 single point with band energies (8 atoms, 45 k-points, bands at 4 k-points): 5.4 min on 16 vCPUs (Intel Xeon)."]}}